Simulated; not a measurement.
{"formula": "AgS2", "space_group": "C2/m", "property": "electric field gradients and quadrupole couplings", "method": {"name": "r²SCAN+rVV10", "program": "dft", "known_error": "In our tests on 74 crystals, 83 quadrupole couplings of various elements lay typically 10% from the measured ones, and within 25% four times in five, though small ones can be far off."}, "notes": ["The gradients are for atoms at rest. Vzz is the tensor's principal value of largest size. A coupling is the size of eQVzz/h, for the isotope's tabulated quadrupole moment Q (Stone, IAEA, INDC(NDS)-0833, 2021). A site's number counts its element's sites in the structure's order.", "The remaining notes are on the crystal's structure and ground state.", "r²SCAN+rVV10 puts Cu's and Ag's filled d levels too high, so such a compound's gap is typically 0.6 to 1.1 eV too narrow, and can close."], "caution": "The crystal's structure or ground state is in some doubt; see the notes after the results.", "values": {"sites": {"Ag": {"Vzz_1e21_V_per_m2": 13.3, "asymmetry": 0.01}, "S1": {"Vzz_1e21_V_per_m2": 18.2, "asymmetry": 0.07, "Vzz_axis": "towards a neighbouring S", "isotope": "33S", "quadrupole_coupling_size_MHz": 30.5, "highest_NQR_line_MHz": 15.2}, "S2": {"Vzz_1e21_V_per_m2": 17.9, "asymmetry": 0.09, "Vzz_axis": "along a (towards a neighbouring S)", "isotope": "33S", "quadrupole_coupling_size_MHz": 30.1, "highest_NQR_line_MHz": 15.1}}}, "structure": {"cell": {"a": 10.603, "b": 3.672, "c": 7.684, "beta": 123}, "sites": [["Ag", "4i", 0.1318, 0, 0.494], ["S", "4i", 0.2974, 0, 0.2375], ["S", "4i", 0.4849, 0, 0.2282]], "relaxed_in": "r²SCAN+rVV10", "starting_structure": "a calculated one from the Alexandria database"}, "ground_state": {"method": "r²SCAN+rVV10", "program": "dft", "energy_above_hull_meV_per_atom": 91, "magnetic_order": "none"}, "notes_on_the_results": {"notes": ["By Löwdin's projections, S1's p orbital along the axis of Vzz holds 1.09 electrons, and the two across it 1.64 each on average; S2's p orbital along the axis of Vzz holds 1.09 electrons, and the two across it 1.63 each on average. These counts move charge from anions to cations, so they compare only between sites with like neighbours, and to about 0.03 electron. In our tests such counts followed large changes of a gradient, but not always those of about 10%.", "The remaining notes are on the crystal's structure and ground state.", "The crystal lies 91 meV per atom above another structure of this formula, one built by analogy in space group Pa-3."]}, "run_times": {"this_property": ["r²SCAN+rVV10 single point with electric field gradients (6 atoms, 300 k-points): 13 s on 4 vCPUs (Intel Xeon).", "r²SCAN+rVV10 single point (6 atoms, 300 k-points): 19 s on 4 vCPUs (Intel Xeon).", "Together these used 2.1 vCPU-minutes."]}}